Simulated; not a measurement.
{"material": "amorphous Lu₀.₇Mg₀.₃O₁.₃₅ on 4H-SiC", "family": "amorphous insulators on GaN and silicon carbide", "design": {"channel": "4H-SiC", "host": "Lu", "guest": "Mg", "share": 0.3, "nitrogen": 0}, "what": "one periodic stack of amorphous Lu₀.₇Mg₀.₃O₁.₃₅ and 4H-SiC(0001), with two interfaces", "formula": "Lu30Mg13C120H24O70Si120", "method": "Quenched from the melt with the learned potential PET-MAD, and partly relaxed in r²SCAN with the channel's inner planes held. The barriers use this stack's line-up, HSE06 edges for the channel, and dielectric-dependent PBE0 edges for the vibrating glass. The channel is two mirrored halves, whose backs are capped with hydrogen and face each other across a gap.", "check_against_measurements": {"summary": "Barriers for holes were compared with 18 photoemission values from three groups, mostly of simple oxides on GaN. A change of insulator within one group's values was 0.63 eV off, against 1.03 eV for predicting no change, but among the metal oxides alone it was hardly better than predicting no change. Barriers for electrons failed the same check (1.6 eV off, no better than no change), and oxynitrides, the interface's own dipole and the other properties are unchecked.", "properties": {"barrier for holes": {"bar": "missed, with an error in a change of 0.63 eV, where 0.5 was allowed and predicting no change gives 1.03", "least_change_taken_as_resolved": "0.65 eV"}}, "failed": {"barrier for electrons": "an error in a change of 1.63 eV, against a bar of 0.50 and 1.60 for predicting no change"}}, "known_limit": "Against 12 measured cases on GaN and SiC, ten of this method's conduction edges were within about 0.8 eV, as often high as low. MgO's was about 3 eV too low, and that of an oxide of Al and Ti 1.5 eV too high. So a change in the barrier for electrons between insulators was no better than predicting none.", "caveats": ["By our own rule, a cell is partly crystallised if its cations' strongest Bragg peak is over half a perfect crystal's. Glassy ones have 0.15 to 0.4 of it, and some lie between.", "The hybrid's gaps of these glasses can miss those of real films by about 2 eV either way. Silica's is 9.9 eV against a measured 8.9 (Afanas'ev and Stesmans, 2000), and MgO's barriers on GaN are 2.3 eV for holes and 0.1 for electrons, against a measured 1.2 and 2.8 (Supardan and colleagues, 2019)."], "quench_ps": 13.8, "partly_crystallised": false, "strongest_bragg_peak_of_the_cations": 0.387, "barriers_ev": {"electrons": -0.459, "holes": 2.981}, "r2scan_gap_at_one_k_point_ev": 2.055, "largest_force_left_ev_angstrom": 0.401, "structure_from_learned_potential": {"lattice_angstrom": [[9.228, 5.328, 0.0], [-9.228, 5.328, 0.0], [0.0, 0.0, 44.841]], "sites_fractional": [["Si", 0.0022, 0.5049, 0.6114], ["Si", 0.1716, 0.8364, 0.6126], ["Si", 0.0103, 0.0039, 0.6114], ["Si", 0.1685, 0.334, 0.611], ["Si", 0.3311, 0.6645, 0.6122], ["Si", 0.3363, 0.1733, 0.6081], ["Si", 0.5027, 0.5075, 0.6107], ["Si", 0.6675, 0.8352, 0.6117], ["Si", 0.5022, 0.003, 0.6114], ["Si", 0.6712, 0.3389, 0.6102], ["Si", 0.8346, 0.6718, 0.6118], ["Si", 0.8365, 0.1731, 0.6117], ["C", 0.1685, 0.6695, 0.5977], ["C", 0.3364, 0.0028, 0.5971], ["C", 0.1679, 0.1694, 0.5956], ["C", 0.3339, 0.5016, 0.597], ["C", 0.5003, 0.8343, 0.598], ["C", 0.5055, 0.3404, 0.5963], ["C", 0.6698, 0.6726, 0.5969], ["C", 0.8374, 0.0034, 0.5991], ["C", 0.6688, 0.1695, 0.5974], ["C", 0.8364, 0.5054, 0.5972], ["C", 0.0038, 0.8351, 0.5977], ["C", 0.0015, 0.3372, 0.5973], ["Si", 0.1669, 0.6671, 0.5554], ["Si", 0.3336, 0.9997, 0.555], ["Si", 0.1663, 0.1669, 0.5543], ["Si", 0.3332, 0.5003, 0.5551], ["Si", 0.4998, 0.8331, 0.5555], ["Si", 0.5012, 0.3349, 0.5546], ["Si", 0.6672, 0.6679, 0.555], ["Si", 0.8341, 0.0005, 0.5557], ["Si", 0.6669, 0.167, 0.5551], ["Si", 0.834, 0.5012, 0.5551], ["Si", 0.0008, 0.8335, 0.5554], ["Si", 0.0001, 0.3341, 0.5552], ["C", 0.1667, 0.5, 0.5411], ["C", 0.3333, 0.8333, 0.5411], ["C", 0.1667, 1.0, 0.5411], ["C", 0.3333, 0.3333, 0.5411], ["C", 0.5, 0.6667, 0.5411], ["C", 0.5, 0.1667, 0.5411], ["C", 0.6667, 0.5, 0.5411], ["C", 0.8333, 0.8333, 0.5411], ["C", 0.6667, 1.0, 0.5411], ["C", 0.8333, 0.3333, 0.5411], ["C", 0.0, 0.6667, 0.5411], ["C", 0.0, 0.1667, 0.5411], ["Si", 0.1667, 0.5, 0.4988], ["Si", 0.3333, 0.8333, 0.4988], ["Si", 0.1667, 1.0, 0.4988], ["Si", 0.3333, 0.3333, 0.4988], ["Si", 0.5, 0.6667, 0.4988], ["Si", 0.5, 0.1667, 0.4988], ["Si", 0.6667, 0.5, 0.4988], ["Si", 0.8333, 0.8333, 0.4988], ["Si", 0.6667, 1.0, 0.4988], ["Si", 0.8333, 0.3333, 0.4988], ["Si", 0.0, 0.6667, 0.4988], ["Si", 0.0, 0.1667, 0.4988], ["C", 0.1667, 0.6667, 0.4848], ["C", 0.3333, 0.0, 0.4848], ["C", 0.1667, 0.1667, 0.4848], ["C", 0.3333, 0.5, 0.4848], ["C", 0.5, 0.8333, 0.4848], ["C", 0.5, 0.3333, 0.4848], ["C", 0.6667, 0.6667, 0.4848], ["C", 0.8333, 0.0, 0.4848], ["C", 0.6667, 0.1667, 0.4848], ["C", 0.8333, 0.5, 0.4848], ["C", 0.0, 0.8333, 0.4848], ["C", 0.0, 0.3333, 0.4848], ["Si", 0.1667, 0.6667, 0.4427], ["Si", 0.3333, 0.0, 0.4427], ["Si", 0.1667, 0.1667, 0.4427], ["Si", 0.3333, 0.5, 0.4427], ["Si", 0.5, 0.8333, 0.4427], ["Si", 0.5, 0.3333, 0.4427], ["Si", 0.6667, 0.6667, 0.4427], ["Si", 0.8333, 0.0, 0.4427], ["Si", 0.6667, 0.1667, 0.4427], ["Si", 0.8333, 0.5, 0.4427], ["Si", 0.0, 0.8333, 0.4427], ["Si", 0.0, 0.3333, 0.4427], ["C", 1.0, 0.5, 0.4288], ["C", 0.1667, 0.8333, 0.4288], ["C", 0.0, 0.0, 0.4288], ["C", 0.1667, 0.3333, 0.4288], ["C", 0.3333, 0.6667, 0.4288], ["C", 0.3333, 0.1667, 0.4288], ["C", 0.5, 0.5, 0.4288], ["C", 0.6667, 0.8333, 0.4288], ["C", 0.5, 1.0, 0.4288], ["C", 0.6667, 0.3333, 0.4288], ["C", 0.8333, 0.6667, 0.4288], ["C", 0.8333, 0.1667, 0.4288], ["Si", 1.0, 0.5, 0.3865], ["Si", 0.1667, 0.8333, 0.3865], ["Si", 0.0, 0.0, 0.3865], ["Si", 0.1667, 0.3333, 0.3865], ["Si", 0.3333, 0.6667, 0.3865], ["Si", 0.3333, 0.1667, 0.3865], ["Si", 0.5, 0.5, 0.3865], ["Si", 0.6667, 0.8333, 0.3865], ["Si", 0.5, 1.0, 0.3865], ["Si", 0.6667, 0.3333, 0.3865], ["Si", 0.8333, 0.6667, 0.3865], ["Si", 0.8333, 0.1667, 0.3865], ["C", 0.1667, 0.6667, 0.3725], ["C", 0.3333, 0.0, 0.3725], ["C", 0.1667, 0.1667, 0.3725], ["C", 0.3333, 0.5, 0.3725], ["C", 0.5, 0.8333, 0.3725], ["C", 0.5, 0.3333, 0.3725], ["C", 0.6667, 0.6667, 0.3725], ["C", 0.8333, 0.0, 0.3725], ["C", 0.6667, 0.1667, 0.3725], ["C", 0.8333, 0.5, 0.3725], ["C", 0.0, 0.8333, 0.3725], ["C", 0.0, 0.3333, 0.3725], ["H", 0.1667, 0.6667, 0.3486], ["H", 0.3333, 0.0, 0.3486], ["H", 0.1667, 0.1667, 0.3486], ["H", 0.3333, 0.5, 0.3486], ["H", 0.5, 0.8333, 0.3486], ["H", 0.5, 0.3333, 0.3486], ["H", 0.6667, 0.6667, 0.3486], ["H", 0.8333, 0.0, 0.3486], ["H", 0.6667, 0.1667, 0.3486], ["H", 0.8333, 0.5, 0.3486], ["H", 0.0, 0.8333, 0.3486], ["H", 0.0, 0.3333, 0.3486], ["Si", 0.9987, 0.5011, 0.0005], ["Si", 0.165, 0.8319, 0.9994], ["Si", 0.003, 1.0, 0.9987], ["Si", 0.1675, 0.3292, 0.0016], ["Si", 0.3313, 0.6629, 0.0003], ["Si", 0.3371, 0.1642, 0.9996], ["Si", 0.4966, 0.4932, 0.9997], ["Si", 0.6672, 0.8304, 0.9986], ["Si", 0.5004, 0.9995, 0.9982], ["Si", 0.6689, 0.3352, 0.0003], ["Si", 0.8313, 0.6659, 0.0015], ["Si", 0.8358, 0.1678, 0.998], ["C", 0.1663, 0.6656, 0.014], ["C", 0.3349, 0.9975, 0.0134], ["C", 0.1691, 0.1636, 0.0141], ["C", 0.3331, 0.498, 0.0144], ["C", 0.5008, 0.8327, 0.0125], ["C", 0.5011, 0.3314, 0.0144], ["C", 0.6626, 0.664, 0.0137], ["C", 0.8335, 0.9995, 0.0124], ["C", 0.6677, 0.1654, 0.0126], ["C", 0.8338, 0.5004, 0.0149], ["C", 0.9996, 0.8331, 0.0141], ["C", 0.9999, 0.3328, 0.0135], ["Si", 0.1665, 0.6665, 0.0561], ["Si", 0.3339, 0.9997, 0.0558], ["Si", 0.1671, 0.1656, 0.0561], ["Si", 0.3335, 0.4998, 0.0564], ["Si", 0.5004, 0.8337, 0.0556], ["Si", 0.5001, 0.3331, 0.0562], ["Si", 0.6656, 0.6664, 0.056], ["Si", 0.8332, 0.9999, 0.0554], ["Si", 0.6666, 0.166, 0.0555], ["Si", 0.8335, 0.5001, 0.0565], ["Si", 0.0002, 0.8337, 0.056], ["Si", 0.9995, 0.333, 0.056], ["C", 0.1667, 0.5, 0.0701], ["C", 0.3333, 0.8333, 0.0701], ["C", 0.1667, 1.0, 0.0701], ["C", 0.3333, 0.3333, 0.0701], ["C", 0.5, 0.6667, 0.0701], ["C", 0.5, 0.1667, 0.0701], ["C", 0.6667, 0.5, 0.0701], ["C", 0.8333, 0.8333, 0.0701], ["C", 0.6667, 1.0, 0.0701], ["C", 0.8333, 0.3333, 0.0701], ["C", 0.0, 0.6667, 0.0701], ["C", 0.0, 0.1667, 0.0701], ["Si", 0.1667, 0.5, 0.1123], ["Si", 0.3333, 0.8333, 0.1123], ["Si", 0.1667, 1.0, 0.1123], ["Si", 0.3333, 0.3333, 0.1123], ["Si", 0.5, 0.6667, 0.1123], ["Si", 0.5, 0.1667, 0.1123], ["Si", 0.6667, 0.5, 0.1123], ["Si", 0.8333, 0.8333, 0.1123], ["Si", 0.6667, 1.0, 0.1123], ["Si", 0.8333, 0.3333, 0.1123], ["Si", 0.0, 0.6667, 0.1123], ["Si", 0.0, 0.1667, 0.1123], ["C", 0.1667, 0.6667, 0.1264], ["C", 0.3333, 0.0, 0.1264], ["C", 0.1667, 0.1667, 0.1264], ["C", 0.3333, 0.5, 0.1264], ["C", 0.5, 0.8333, 0.1264], ["C", 0.5, 0.3333, 0.1264], ["C", 0.6667, 0.6667, 0.1264], ["C", 0.8333, 0.0, 0.1264], ["C", 0.6667, 0.1667, 0.1264], ["C", 0.8333, 0.5, 0.1264], ["C", 0.0, 0.8333, 0.1264], ["C", 0.0, 0.3333, 0.1264], ["Si", 0.1667, 0.6667, 0.1685], ["Si", 0.3333, 0.0, 0.1685], ["Si", 0.1667, 0.1667, 0.1685], ["Si", 0.3333, 0.5, 0.1685], ["Si", 0.5, 0.8333, 0.1685], ["Si", 0.5, 0.3333, 0.1685], ["Si", 0.6667, 0.6667, 0.1685], ["Si", 0.8333, 0.0, 0.1685], ["Si", 0.6667, 0.1667, 0.1685], ["Si", 0.8333, 0.5, 0.1685], ["Si", 0.0, 0.8333, 0.1685], ["Si", 0.0, 0.3333, 0.1685], ["C", 1.0, 0.5, 0.1824], ["C", 0.1667, 0.8333, 0.1824], ["C", 0.0, 0.0, 0.1824], ["C", 0.1667, 0.3333, 0.1824], ["C", 0.3333, 0.6667, 0.1824], ["C", 0.3333, 0.1667, 0.1824], ["C", 0.5, 0.5, 0.1824], ["C", 0.6667, 0.8333, 0.1824], ["C", 0.5, 1.0, 0.1824], ["C", 0.6667, 0.3333, 0.1824], ["C", 0.8333, 0.6667, 0.1824], ["C", 0.8333, 0.1667, 0.1824], ["Si", 1.0, 0.5, 0.2246], ["Si", 0.1667, 0.8333, 0.2246], ["Si", 0.0, 0.0, 0.2246], ["Si", 0.1667, 0.3333, 0.2246], ["Si", 0.3333, 0.6667, 0.2246], ["Si", 0.3333, 0.1667, 0.2246], ["Si", 0.5, 0.5, 0.2246], ["Si", 0.6667, 0.8333, 0.2246], ["Si", 0.5, 1.0, 0.2246], ["Si", 0.6667, 0.3333, 0.2246], ["Si", 0.8333, 0.6667, 0.2246], ["Si", 0.8333, 0.1667, 0.2246], ["C", 0.1667, 0.6667, 0.2387], ["C", 0.3333, 0.0, 0.2387], ["C", 0.1667, 0.1667, 0.2387], ["C", 0.3333, 0.5, 0.2387], ["C", 0.5, 0.8333, 0.2387], ["C", 0.5, 0.3333, 0.2387], ["C", 0.6667, 0.6667, 0.2387], ["C", 0.8333, 0.0, 0.2387], ["C", 0.6667, 0.1667, 0.2387], ["C", 0.8333, 0.5, 0.2387], ["C", 0.0, 0.8333, 0.2387], ["C", 0.0, 0.3333, 0.2387], ["H", 0.1667, 0.6667, 0.2625], ["H", 0.3333, 0.0, 0.2625], ["H", 0.1667, 0.1667, 0.2625], ["H", 0.3333, 0.5, 0.2625], ["H", 0.5, 0.8333, 0.2625], ["H", 0.5, 0.3333, 0.2625], ["H", 0.6667, 0.6667, 0.2625], ["H", 0.8333, 0.0, 0.2625], ["H", 0.6667, 0.1667, 0.2625], ["H", 0.8333, 0.5, 0.2625], ["H", 0.0, 0.8333, 0.2625], ["H", 0.0, 0.3333, 0.2625], ["O", 0.9886, 0.4995, 0.9636], ["Lu", 0.1369, 0.4542, 0.8731], ["Lu", 0.6444, 0.2095, 0.7894], ["O", 0.1669, 0.3199, 0.9652], ["Mg", 0.6958, 0.8612, 0.7306], ["O", 0.9505, 0.6546, 0.7235], ["Lu", 0.6816, 0.0027, 0.9312], ["O", 0.8618, 0.3636, 0.7718], ["O", 0.1617, 0.3287, 0.6469], ["O", 0.6289, 0.2006, 0.734], ["O", 0.5151, 0.8649, 0.8373], ["O", 0.8349, 0.8477, 0.7039], ["O", 0.9393, 0.2661, 0.8945], ["Lu", 0.6522, 0.178, 0.6796], ["Mg", 0.8359, 0.5199, 0.9416], ["O", 0.1232, 0.4559, 0.8167], ["O", 0.6743, 0.3435, 0.6472], ["O", 0.3722, 0.5747, 0.8575], ["Lu", 0.7724, 0.2912, 0.8736], ["O", 0.1719, 0.9377, 0.7201], ["O", 0.7966, 0.8529, 0.7682], ["Lu", 0.3171, 0.1737, 0.7799], ["O", 0.9456, 0.7435, 0.8491], ["Lu", 0.5282, 0.212, 0.9312], ["O", 0.8596, 0.3511, 0.6994], ["O", 0.5113, 0.5168, 0.6467], ["O", 0.3237, 0.2799, 0.7403], ["O", 0.9254, 0.7005, 0.91], ["Mg", 0.5002, 0.3465, 0.6634], ["Lu", 0.3292, 0.6608, 0.8199], ["O", 0.6804, 0.0079, 0.7034], ["O", 0.2876, 0.918, 0.8938], ["Lu", 0.7579, 0.5785, 0.8767], ["O", 0.6113, 0.6217, 0.8994], ["O", 0.2649, 0.4234, 0.9111], ["O", 0.4514, 0.1806, 0.6919], ["O", 0.1838, 0.8474, 0.649], ["Mg", 0.8906, 0.5484, 0.7603], ["O", 0.5365, 0.6944, 0.7079], ["Lu", 0.0644, 0.3902, 0.6783], ["O", 0.1512, 0.6035, 0.9071], ["O", 0.0303, 0.0082, 0.6481], ["Lu", 0.9097, 0.8415, 0.8132], ["O", 0.3939, 0.2534, 0.9044], ["O", 0.6688, 0.8255, 0.9607], ["O", 0.5855, 0.435, 0.8474], ["O", 0.0382, 0.248, 0.7676], ["O", 0.8015, 0.94, 0.8983], ["O", 0.6781, 0.3465, 0.9641], ["Lu", 0.8383, 0.2031, 0.7366], ["O", 0.8349, 0.1783, 0.6488], ["Mg", 0.4936, 0.9978, 0.7421], ["Lu", 0.5354, 0.3316, 0.7278], ["Lu", 0.9663, 0.8576, 0.739], ["O", 0.7249, 0.4018, 0.9057], ["Mg", 0.9883, 0.6052, 0.8226], ["O", 0.6835, 0.7312, 0.8296], ["Mg", 0.2978, 0.2877, 0.9396], ["O", 0.665, 0.8331, 0.6494], ["O", 0.8202, 0.662, 0.9654], ["O", 0.648, 0.489, 0.696], ["O", 0.8435, 0.1757, 0.9606], ["O", 0.5101, 0.0029, 0.6485], ["Lu", 0.5981, 0.7747, 0.8716], ["O", 0.9486, 0.497, 0.8591], ["O", 0.8449, 0.623, 0.7946], ["O", 0.4784, 0.4755, 0.9633], ["Lu", 0.3762, 0.6322, 0.7393], ["Lu", 0.8662, 0.0157, 0.6733], ["Mg", 0.6597, 0.6637, 0.6752], ["Lu", 0.3745, 0.3663, 0.8692], ["Lu", 0.0924, 0.2394, 0.8139], ["O", 0.4934, 0.8113, 0.9092], ["O", 0.4069, 0.0293, 0.7797], ["Lu", 0.0452, 0.3724, 0.9376], ["O", 0.5601, 0.3469, 0.7774], ["O", 0.9994, 0.5082, 0.6483], ["Lu", 0.4592, 0.9983, 0.8626], ["O", 0.0023, 0.9979, 0.9624], ["O", 0.9969, 0.1835, 0.7046], ["Mg", 0.1653, 0.7517, 0.7277], ["O", 0.3512, 0.1685, 0.9634], ["O", 0.3365, 0.1886, 0.6437], ["O", 0.1384, 0.2504, 0.8603], ["O", 0.5039, 0.0012, 0.9601], ["Lu", 0.4761, 0.8194, 0.6763], ["O", 0.3261, 0.6605, 0.6487], ["O", 0.4701, 0.6784, 0.7831], ["Lu", 0.6712, 0.8977, 0.8017], ["Lu", 0.2234, 0.0232, 0.6754], ["Mg", 0.2205, 0.8588, 0.792], ["Lu", 0.3011, 0.8075, 0.9339], ["Lu", 0.5813, 0.5185, 0.8066], ["O", 0.1101, 0.9644, 0.7864], ["Lu", 0.4551, 0.6097, 0.9324], ["O", 0.1658, 0.8298, 0.9635], ["O", 0.3301, 0.6594, 0.9635], ["O", 0.8903, 0.0357, 0.8281], ["Mg", 0.9455, 0.0996, 0.8736], ["Mg", 0.1521, 0.2793, 0.7324], ["O", 0.6066, 0.105, 0.8985], ["Lu", 0.865, 0.8304, 0.9351], ["O", 0.1386, 0.6652, 0.7701], ["O", 0.3268, 0.3217, 0.812], ["O", 0.6682, 0.0283, 0.7668], ["O", 0.2069, 0.7673, 0.8312], ["Lu", 0.8595, 0.5419, 0.6802], ["O", 0.3689, 0.8126, 0.721], ["O", 0.6298, 0.1761, 0.8362], ["Lu", 0.0946, 0.7382, 0.8802], ["O", 0.1736, 0.4727, 0.7239], ["O", 0.8267, 0.6723, 0.6483], ["Mg", 0.073, 0.4489, 0.7735]]}, "structure_after_r2scan": {"lattice_angstrom": [[9.228, 5.328, 0.0], [-9.228, 5.328, 0.0], [0.0, 0.0, 44.841]], "sites_fractional": [["Si", 0.9993, 0.5038, 0.6116], ["Si", 0.1691, 0.8355, 0.6132], ["Si", 0.0075, 0.0024, 0.6121], ["Si", 0.1672, 0.3334, 0.6115], ["Si", 0.3285, 0.6627, 0.6119], ["Si", 0.3325, 0.1694, 0.6087], ["Si", 0.4991, 0.505, 0.6108], ["Si", 0.6638, 0.8326, 0.6119], ["Si", 0.4994, 0.0002, 0.6112], ["Si", 0.6681, 0.3369, 0.6103], ["Si", 0.8313, 0.67, 0.6121], ["Si", 0.8345, 0.1713, 0.612], ["C", 0.1659, 0.6686, 0.5979], ["C", 0.3339, 0.0009, 0.5973], ["C", 0.1657, 0.1677, 0.5962], ["C", 0.3317, 0.5001, 0.5969], ["C", 0.4982, 0.8326, 0.5979], ["C", 0.5015, 0.3372, 0.5968], ["C", 0.6669, 0.6703, 0.5971], ["C", 0.8351, 0.0016, 0.5996], ["C", 0.6669, 0.168, 0.5977], ["C", 0.8335, 0.5038, 0.5975], ["C", 0.0014, 0.8339, 0.5983], ["C", 0.9999, 0.3361, 0.5978], ["Si", 0.1664, 0.6671, 0.5555], ["Si", 0.3331, 0.9994, 0.5551], ["Si", 0.1659, 0.1666, 0.5547], ["Si", 0.3328, 0.4999, 0.5551], ["Si", 0.4995, 0.8327, 0.5554], ["Si", 0.5004, 0.3343, 0.5548], ["Si", 0.6667, 0.6675, 0.5551], ["Si", 0.8338, 0.0001, 0.5558], ["Si", 0.6667, 0.1668, 0.5552], ["Si", 0.8335, 0.5009, 0.5552], ["Si", 0.0005, 0.8333, 0.5557], ["Si", 0.9999, 0.3339, 0.5554], ["C", 0.1667, 0.5, 0.5411], ["C", 0.3333, 0.8333, 0.5411], ["C", 0.1667, 1.0, 0.5411], ["C", 0.3333, 0.3333, 0.5411], ["C", 0.5, 0.6667, 0.5411], ["C", 0.5, 0.1667, 0.5411], ["C", 0.6667, 0.5, 0.5411], ["C", 0.8333, 0.8333, 0.5411], ["C", 0.6667, 1.0, 0.5411], ["C", 0.8333, 0.3333, 0.5411], ["C", 0.0, 0.6667, 0.5411], ["C", 0.0, 0.1667, 0.5411], ["Si", 0.1667, 0.5, 0.4988], ["Si", 0.3333, 0.8333, 0.4988], ["Si", 0.1667, 1.0, 0.4988], ["Si", 0.3333, 0.3333, 0.4988], ["Si", 0.5, 0.6667, 0.4988], ["Si", 0.5, 0.1667, 0.4988], ["Si", 0.6667, 0.5, 0.4988], ["Si", 0.8333, 0.8333, 0.4988], ["Si", 0.6667, 1.0, 0.4988], ["Si", 0.8333, 0.3333, 0.4988], ["Si", 0.0, 0.6667, 0.4988], ["Si", 0.0, 0.1667, 0.4988], ["C", 0.1667, 0.6667, 0.4848], ["C", 0.3333, 0.0, 0.4848], ["C", 0.1667, 0.1667, 0.4848], ["C", 0.3333, 0.5, 0.4848], ["C", 0.5, 0.8333, 0.4848], ["C", 0.5, 0.3333, 0.4848], ["C", 0.6667, 0.6667, 0.4848], ["C", 0.8333, 0.0, 0.4848], ["C", 0.6667, 0.1667, 0.4848], ["C", 0.8333, 0.5, 0.4848], ["C", 0.0, 0.8333, 0.4848], ["C", 0.0, 0.3333, 0.4848], ["Si", 0.1667, 0.6667, 0.4427], ["Si", 0.3333, 0.0, 0.4427], ["Si", 0.1667, 0.1667, 0.4427], ["Si", 0.3333, 0.5, 0.4427], ["Si", 0.5, 0.8333, 0.4427], ["Si", 0.5, 0.3333, 0.4427], ["Si", 0.6667, 0.6667, 0.4427], ["Si", 0.8333, 0.0, 0.4427], ["Si", 0.6667, 0.1667, 0.4427], ["Si", 0.8333, 0.5, 0.4427], ["Si", 0.0, 0.8333, 0.4427], ["Si", 0.0, 0.3333, 0.4427], ["C", 1.0, 0.5, 0.4288], ["C", 0.1667, 0.8333, 0.4288], ["C", 0.0, 0.0, 0.4288], ["C", 0.1667, 0.3333, 0.4288], ["C", 0.3333, 0.6667, 0.4288], ["C", 0.3333, 0.1667, 0.4288], ["C", 0.5, 0.5, 0.4288], ["C", 0.6667, 0.8333, 0.4288], ["C", 0.5, 1.0, 0.4288], ["C", 0.6667, 0.3333, 0.4288], ["C", 0.8333, 0.6667, 0.4288], ["C", 0.8333, 0.1667, 0.4288], ["Si", 1.0, 0.5, 0.3865], ["Si", 0.1667, 0.8333, 0.3865], ["Si", 0.0, 0.0, 0.3865], ["Si", 0.1667, 0.3333, 0.3865], ["Si", 0.3333, 0.6667, 0.3865], ["Si", 0.3333, 0.1667, 0.3865], ["Si", 0.5, 0.5, 0.3865], ["Si", 0.6667, 0.8333, 0.3865], ["Si", 0.5, 1.0, 0.3865], ["Si", 0.6667, 0.3333, 0.3865], ["Si", 0.8333, 0.6667, 0.3865], ["Si", 0.8333, 0.1667, 0.3865], ["C", 0.1667, 0.6667, 0.3725], ["C", 0.3333, 0.0, 0.3725], ["C", 0.1667, 0.1667, 0.3725], ["C", 0.3333, 0.5, 0.3725], ["C", 0.5, 0.8333, 0.3725], ["C", 0.5, 0.3333, 0.3725], ["C", 0.6667, 0.6667, 0.3725], ["C", 0.8333, 0.0, 0.3725], ["C", 0.6667, 0.1667, 0.3725], ["C", 0.8333, 0.5, 0.3725], ["C", 0.0, 0.8333, 0.3725], ["C", 0.0, 0.3333, 0.3725], ["H", 0.1667, 0.6667, 0.3486], ["H", 0.3333, 0.0, 0.3486], ["H", 0.1667, 0.1667, 0.3486], ["H", 0.3333, 0.5, 0.3486], ["H", 0.5, 0.8333, 0.3486], ["H", 0.5, 0.3333, 0.3486], ["H", 0.6667, 0.6667, 0.3486], ["H", 0.8333, 0.0, 0.3486], ["H", 0.6667, 0.1667, 0.3486], ["H", 0.8333, 0.5, 0.3486], ["H", 0.0, 0.8333, 0.3486], ["H", 0.0, 0.3333, 0.3486], ["Si", 0.9971, 0.4997, 0.9997], ["Si", 0.1652, 0.8323, 0.999], ["Si", 0.0065, 0.0039, 0.998], ["Si", 0.1698, 0.3333, 0.001], ["Si", 0.3305, 0.6624, 0.0006], ["Si", 0.3377, 0.1669, 0.0007], ["Si", 0.5015, 0.498, 0.0003], ["Si", 0.6701, 0.8313, 0.999], ["Si", 0.4982, 0.9978, 0.9981], ["Si", 0.6669, 0.3339, 0.0003], ["Si", 0.8324, 0.6658, 0.0017], ["Si", 0.8331, 0.1651, 0.9977], ["C", 0.165, 0.6652, 0.0137], ["C", 0.334, 0.9978, 0.0135], ["C", 0.1694, 0.1666, 0.0139], ["C", 0.3346, 0.4993, 0.0145], ["C", 0.5012, 0.8323, 0.0122], ["C", 0.5019, 0.3331, 0.0148], ["C", 0.6662, 0.6663, 0.0144], ["C", 0.8362, 0.0007, 0.0123], ["C", 0.6663, 0.1642, 0.0124], ["C", 0.8332, 0.4993, 0.0146], ["C", 0.0007, 0.8353, 0.0135], ["C", 0.9994, 0.3321, 0.0128], ["Si", 0.1659, 0.6662, 0.0559], ["Si", 0.3337, 0.9994, 0.0558], ["Si", 0.1668, 0.1662, 0.0561], ["Si", 0.3336, 0.4998, 0.0563], ["Si", 0.5004, 0.8335, 0.0554], ["Si", 0.5004, 0.3334, 0.0563], ["Si", 0.6662, 0.6667, 0.0562], ["Si", 0.834, 0.0002, 0.0553], ["Si", 0.6664, 0.1657, 0.0554], ["Si", 0.8333, 0.4998, 0.0564], ["Si", 0.0004, 0.8343, 0.0558], ["Si", 0.9994, 0.3329, 0.0556], ["C", 0.1667, 0.5, 0.0701], ["C", 0.3333, 0.8333, 0.0701], ["C", 0.1667, 1.0, 0.0701], ["C", 0.3333, 0.3333, 0.0701], ["C", 0.5, 0.6667, 0.0701], ["C", 0.5, 0.1667, 0.0701], ["C", 0.6667, 0.5, 0.0701], ["C", 0.8333, 0.8333, 0.0701], ["C", 0.6667, 1.0, 0.0701], ["C", 0.8333, 0.3333, 0.0701], ["C", 0.0, 0.6667, 0.0701], ["C", 0.0, 0.1667, 0.0701], ["Si", 0.1667, 0.5, 0.1123], ["Si", 0.3333, 0.8333, 0.1123], ["Si", 0.1667, 1.0, 0.1123], ["Si", 0.3333, 0.3333, 0.1123], ["Si", 0.5, 0.6667, 0.1123], ["Si", 0.5, 0.1667, 0.1123], ["Si", 0.6667, 0.5, 0.1123], ["Si", 0.8333, 0.8333, 0.1123], ["Si", 0.6667, 1.0, 0.1123], ["Si", 0.8333, 0.3333, 0.1123], ["Si", 0.0, 0.6667, 0.1123], ["Si", 0.0, 0.1667, 0.1123], ["C", 0.1667, 0.6667, 0.1264], ["C", 0.3333, 0.0, 0.1264], ["C", 0.1667, 0.1667, 0.1264], ["C", 0.3333, 0.5, 0.1264], ["C", 0.5, 0.8333, 0.1264], ["C", 0.5, 0.3333, 0.1264], ["C", 0.6667, 0.6667, 0.1264], ["C", 0.8333, 0.0, 0.1264], ["C", 0.6667, 0.1667, 0.1264], ["C", 0.8333, 0.5, 0.1264], ["C", 0.0, 0.8333, 0.1264], ["C", 0.0, 0.3333, 0.1264], ["Si", 0.1667, 0.6667, 0.1685], ["Si", 0.3333, 0.0, 0.1685], ["Si", 0.1667, 0.1667, 0.1685], ["Si", 0.3333, 0.5, 0.1685], ["Si", 0.5, 0.8333, 0.1685], ["Si", 0.5, 0.3333, 0.1685], ["Si", 0.6667, 0.6667, 0.1685], ["Si", 0.8333, 0.0, 0.1685], ["Si", 0.6667, 0.1667, 0.1685], ["Si", 0.8333, 0.5, 0.1685], ["Si", 0.0, 0.8333, 0.1685], ["Si", 0.0, 0.3333, 0.1685], ["C", 1.0, 0.5, 0.1824], ["C", 0.1667, 0.8333, 0.1824], ["C", 0.0, 0.0, 0.1824], ["C", 0.1667, 0.3333, 0.1824], ["C", 0.3333, 0.6667, 0.1824], ["C", 0.3333, 0.1667, 0.1824], ["C", 0.5, 0.5, 0.1824], ["C", 0.6667, 0.8333, 0.1824], ["C", 0.5, 1.0, 0.1824], ["C", 0.6667, 0.3333, 0.1824], ["C", 0.8333, 0.6667, 0.1824], ["C", 0.8333, 0.1667, 0.1824], ["Si", 1.0, 0.5, 0.2246], ["Si", 0.1667, 0.8333, 0.2246], ["Si", 0.0, 0.0, 0.2246], ["Si", 0.1667, 0.3333, 0.2246], ["Si", 0.3333, 0.6667, 0.2246], ["Si", 0.3333, 0.1667, 0.2246], ["Si", 0.5, 0.5, 0.2246], ["Si", 0.6667, 0.8333, 0.2246], ["Si", 0.5, 1.0, 0.2246], ["Si", 0.6667, 0.3333, 0.2246], ["Si", 0.8333, 0.6667, 0.2246], ["Si", 0.8333, 0.1667, 0.2246], ["C", 0.1667, 0.6667, 0.2387], ["C", 0.3333, 0.0, 0.2387], ["C", 0.1667, 0.1667, 0.2387], ["C", 0.3333, 0.5, 0.2387], ["C", 0.5, 0.8333, 0.2387], ["C", 0.5, 0.3333, 0.2387], ["C", 0.6667, 0.6667, 0.2387], ["C", 0.8333, 0.0, 0.2387], ["C", 0.6667, 0.1667, 0.2387], ["C", 0.8333, 0.5, 0.2387], ["C", 0.0, 0.8333, 0.2387], ["C", 0.0, 0.3333, 0.2387], ["H", 0.1667, 0.6667, 0.2625], ["H", 0.3333, 0.0, 0.2625], ["H", 0.1667, 0.1667, 0.2625], ["H", 0.3333, 0.5, 0.2625], ["H", 0.5, 0.8333, 0.2625], ["H", 0.5, 0.3333, 0.2625], ["H", 0.6667, 0.6667, 0.2625], ["H", 0.8333, 0.0, 0.2625], ["H", 0.6667, 0.1667, 0.2625], ["H", 0.8333, 0.5, 0.2625], ["H", 0.0, 0.8333, 0.2625], ["H", 0.0, 0.3333, 0.2625], ["O", 0.9812, 0.4917, 0.9627], ["Lu", 0.1086, 0.4145, 0.8691], ["Lu", 0.6213, 0.2114, 0.7903], ["O", 0.1746, 0.3327, 0.9641], ["Mg", 0.6805, 0.8507, 0.732], ["O", 0.9411, 0.6392, 0.7241], ["Lu", 0.6624, 0.9792, 0.9306], ["O", 0.8489, 0.3629, 0.776], ["O", 0.161, 0.3274, 0.6474], ["O", 0.6075, 0.199, 0.7402], ["O", 0.4832, 0.8361, 0.8386], ["O", 0.8264, 0.8418, 0.7063], ["O", 0.9101, 0.2295, 0.8935], ["Lu", 0.6431, 0.1711, 0.6786], ["Mg", 0.8192, 0.5089, 0.9409], ["O", 0.1037, 0.4264, 0.8156], ["O", 0.6683, 0.3403, 0.6476], ["O", 0.3427, 0.5375, 0.853], ["Lu", 0.7462, 0.2606, 0.8732], ["O", 0.1643, 0.9424, 0.7288], ["O", 0.767, 0.8228, 0.7704], ["Lu", 0.2652, 0.1188, 0.7677], ["O", 0.8998, 0.6856, 0.8463], ["Lu", 0.5117, 0.196, 0.9325], ["O", 0.8386, 0.3416, 0.7007], ["O", 0.5043, 0.5109, 0.6469], ["O", 0.314, 0.2862, 0.7354], ["O", 0.8907, 0.6763, 0.9079], ["Mg", 0.4926, 0.3413, 0.6637], ["Lu", 0.2982, 0.6411, 0.8167], ["O", 0.6679, 0.0057, 0.7051], ["O", 0.2532, 0.8762, 0.8917], ["Lu", 0.7144, 0.5452, 0.875], ["O", 0.5378, 0.5509, 0.8956], ["O", 0.2214, 0.3717, 0.909], ["O", 0.4455, 0.1729, 0.6934], ["O", 0.1806, 0.8488, 0.6499], ["Mg", 0.8265, 0.518, 0.7597], ["O", 0.5236, 0.6899, 0.7085], ["Lu", 0.0442, 0.3741, 0.6771], ["O", 0.1253, 0.5675, 0.906], ["O", 0.025, 0.0061, 0.6493], ["Lu", 0.878, 0.8119, 0.8138], ["O", 0.3503, 0.1987, 0.9053], ["O", 0.6853, 0.8342, 0.9616], ["O", 0.5453, 0.3918, 0.845], ["O", 0.0144, 0.2342, 0.7653], ["O", 0.7763, 0.9044, 0.8977], ["O", 0.6697, 0.339, 0.9639], ["Lu", 0.8185, 0.1936, 0.7377], ["O", 0.8331, 0.1758, 0.6494], ["Mg", 0.478, 0.9895, 0.7429], ["Lu", 0.5263, 0.3374, 0.7282], ["Lu", 0.9425, 0.8305, 0.7431], ["O", 0.6989, 0.3775, 0.9046], ["Mg", 0.9648, 0.5697, 0.8204], ["O", 0.6538, 0.6979, 0.8305], ["Mg", 0.2234, 0.2046, 0.9389], ["O", 0.6581, 0.8291, 0.6499], ["O", 0.8269, 0.6624, 0.9655], ["O", 0.6409, 0.4868, 0.6962], ["O", 0.8335, 0.1635, 0.96], ["O", 0.506, 0.9979, 0.6483], ["Lu", 0.5528, 0.7315, 0.8721], ["O", 0.9275, 0.4592, 0.8573], ["O", 0.947, 0.6851, 0.7851], ["O", 0.5005, 0.4955, 0.9643], ["Lu", 0.3556, 0.6262, 0.7399], ["Lu", 0.8547, 0.0037, 0.6742], ["Mg", 0.6477, 0.658, 0.6754], ["Lu", 0.3513, 0.3362, 0.873], ["Lu", 0.073, 0.197, 0.8099], ["O", 0.4703, 0.7747, 0.9119], ["O", 0.3804, 0.0153, 0.7808], ["Lu", 0.0226, 0.3515, 0.9362], ["O", 0.6157, 0.418, 0.7745], ["O", 0.9916, 0.5048, 0.6486], ["Lu", 0.4274, 0.9757, 0.8615], ["O", 0.0207, 0.0141, 0.9605], ["O", 0.9774, 0.1755, 0.7044], ["Mg", 0.1534, 0.737, 0.7302], ["O", 0.347, 0.17, 0.9646], ["O", 0.3309, 0.1774, 0.6447], ["O", 0.1166, 0.2136, 0.8572], ["O", 0.4964, 0.9952, 0.9599], ["Lu", 0.4641, 0.8119, 0.6764], ["O", 0.3213, 0.6569, 0.6482], ["O", 0.4515, 0.6474, 0.7839], ["Lu", 0.6473, 0.8824, 0.8036], ["Lu", 0.2157, 0.0201, 0.6769], ["Mg", 0.176, 0.8271, 0.7924], ["Lu", 0.2799, 0.7821, 0.9326], ["Lu", 0.5057, 0.4827, 0.8064], ["O", 0.0757, 0.9769, 0.7897], ["Lu", 0.4015, 0.5534, 0.933], ["O", 0.1637, 0.8292, 0.963], ["O", 0.321, 0.6517, 0.9639], ["O", 0.8588, 0.006, 0.8279], ["Mg", 0.9156, 0.0665, 0.8716], ["Mg", 0.1364, 0.2784, 0.7306], ["O", 0.5742, 0.0746, 0.898], ["Lu", 0.8657, 0.8284, 0.936], ["O", 0.1944, 0.6624, 0.77], ["O", 0.3004, 0.2806, 0.8009], ["O", 0.6494, 0.0137, 0.768], ["O", 0.1747, 0.7407, 0.8313], ["Lu", 0.8514, 0.5369, 0.6801], ["O", 0.3553, 0.8125, 0.7191], ["O", 0.6129, 0.1452, 0.8352], ["Lu", 0.0582, 0.694, 0.8788], ["O", 0.1569, 0.4686, 0.722], ["O", 0.8204, 0.6699, 0.6487], ["Mg", 0.0576, 0.4368, 0.7731]]}, "definitions": "The barrier for holes is the channel's valence edge less the insulator's, and that for electrons is the insulator's conduction edge less the channel's. By our own rule, the glass's valence edge passes over one filled level for every 20 anions, which in oxides usually puts it 0.2 to 0.7 eV under the highest, and with nitrogen can put it further. Its conduction edge passes over up to as many empty levels that are spread over fewer than ten atoms.", "run_times": ["r²SCAN and HSE06 on the channel's crystal (8 atoms): 8 s on 16 vCPUs (Intel Xeon).", "melt, quench and vibrations of the glass with PET-MAD, 6 runs (108 atoms): 1,909 to 2,036 s each on 4 vCPUs (AMD EPYC).", "r²SCAN relaxation of the glass in the DFT code, 6 runs (108 atoms): 130 to 658 s each on 16 vCPUs (AMD EPYC, Intel Xeon).", "levels of the glass in the DFT code, once with HSE06 and twice with dielectric-dependent PBE0, 6 runs (108 atoms): 650 to 868 s each on 16 vCPUs (AMD EPYC, Intel Xeon).", "melt and quench of the insulator on the channel with PET-MAD, 10 runs (281 atoms): 825 to 1,439 s each on 16 vCPUs (AMD EPYC, Intel Xeon).", "r²SCAN relaxation of the stack in the DFT code, 10 runs (377 atoms): 277 to 1,169 s each on 16 vCPUs (Intel Xeon)."]}